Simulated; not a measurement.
{"formula": "CdSe", "space_group": "P6_3mc", "property": "point defect", "of": {"defect": "Br on Se's site", "site": ["Se", "2b", "1/3", "2/3", 0.4379]}, "method": {"name": "r²SCAN+rVV10 supercell at one k-point, searched from several starting structures in PBEsol, corrected for its size, and set against HSE06's band edges", "program": "VASP 6.6.1, with our DFT code for the band edges and the permittivity, and pydefect 0.10.1 for the correction", "known_error": "Twenty donors' levels were 0.15 eV from measured ones on average, but the seven deeper than 0.1 eV were 0.4 off and the worst 1.4; formation energies were 0.5 eV off for Schottky and Frenkel pairs, nearly all in halides, and a like calculation of neutral oxygen vacancies was 0.8 eV off."}, "notes": ["Only the nearest neighbours are listed, so longer bonds may be left out.", "The remaining notes are on the crystal's structure and ground state.", "A crystal with this formula and space group has been made, but this one began from another, predicted structure, and needn't have the same arrangement of atoms."], "caution": "Some of these results are doubtful; see the notes after them.", "values": {"host_band_gap_eV": 1.55, "stable_charges": [1, 0], "transition_levels": [{"charges": "+1/0", "above_valence_band_eV": 1.54, "below_conduction_band_eV": 0.02, "kind": "shallow donor"}], "formation_energy_with_fermi_level_at_valence_band_top_eV": {"+1": -1.01, "0": 0.53}, "formation_energy_with_fermi_level_in_mid_gap_eV": -0.23, "growth_for_these_energies": {"favours_the_defect": "most", "chemical_potentials_from_elements_at_0_K_eV": {"Br": -1.57, "Se": -1.45}, "in_equilibrium_with": ["elemental Cd", "solid CdBr₂ from the Materials Project"]}}, "structure": {"cell": {"a": 4.316, "c": 14.081}, "sites": [["Cd", "2a", 0, 0, 0], ["Cd", "2b", "1/3", "2/3", 0.2501], ["Se", "2a", 0, 0, 0.1877], ["Se", "2b", "1/3", "2/3", 0.4379]], "relaxed_in": "r²SCAN+rVV10", "starting_structure": "a calculated one from the Open Quantum Materials Database"}, "ground_state": {"method": "r²SCAN+rVV10", "program": "our DFT code", "energy_above_hull_meV_per_atom": 0, "magnetic_order": "none"}, "notes_on_the_results": {"notes": ["Charges from +1 to −1 were calculated, in a supercell of 56 atoms whose images lie 11.4 Å apart. There, at one mean-value k-point, away from Γ, VASP relaxed ten defect structures with PBEsol, and then, with r²SCAN+rVV10, the best at each charge that the defect held. A relaxation stops, often at its first step in the second functional, once it is predicted to gain under 4 meV more in the first or 8 meV in the second, and that gain is counted. One that runs out of steps may have up to 50 meV left. The size correction (after Kumagai and Oba) uses a static permittivity of 9.7 to 9.9 by axis. Of two sites it is on the one that is lowest at a charge of +1, by 0.01 eV in PBEsol. Its other charges were started only there, and on another site its levels may differ.", "Aligned by the mean electrostatic potential, HSE06's valence-band top lies 0.27 eV below r²SCAN+rVV10's, and its conduction-band bottom 0.24 eV above r²SCAN+rVV10's, whose gap is 1.04 eV with the supercell's settings. Unless it is said below, a deep level stays put while those edges move, so its depth changes by that edge's shift.", "The level (+1/0) is shallow: no deeper state of its electron was found by a search that began in PBEsol, and a hydrogen-like model with a calculated band mass of 0.11 free-electron masses binds it by roughly 0.016 eV.", "At a charge of +1, it has 4 Cd at 2.86 to 2.90 Å, where Se had 4 Cd at 2.64 Å.", "At a charge of −1 the extra electrons spread widely from each of the search's usual starting structures that settled in PBEsol, whose conduction band lies too low. So four distorted starting structures were relaxed again at a k-point where that band lies 0.90 eV higher. The lowest structure that kept those electrons localised was relaxed in r²SCAN+rVV10 at the usual k-point, and kept them there too.", "With the Fermi level at the valence-band top, the formation energy is 3.54 eV at a charge of −1. By these runs that charge is never stable, and in a larger cell the defect may not keep it.", "Br₂ is taken as no richer than at 1000 K and 1 bar, and all else is at 0 K. With the Fermi level less than 1.01 eV above the valence-band top its energy is below zero, so it would form until it had pushed the Fermi level back.", "The remaining notes are on the crystal's structure and ground state.", "At its size, the gap in r²SCAN+rVV10 is typically 20 to 40% too narrow, by our tests, and can be under half the real one."]}, "run_times": {"this_property": ["Our DFT code, r²SCAN single point, 2 runs (8 atoms): 8 s (54 k-points) and 14 s (243 k-points) on 4 vCPUs (AMD EPYC).", "Our DFT code, r²SCAN single point with band energies, 3 runs (8 atoms): from 9 s (54 k-points, bands at 3 k-points) to 13 s (54 k-points, bands at 46 k-points) on 4 vCPUs (AMD EPYC), summing to 34 s.", "Our DFT code, HSE06 single point (8 atoms, 98 k-points): 45 s on 16 vCPUs (AMD EPYC).", "Our DFT code, r²SCAN DFPT Γ-point phonons, permittivity and Born charges with their ground state (8 atoms, 147 k-points, 400-point k-mesh for the density and further k-points of its own for the field's response): 86 s on 16 vCPUs (AMD EPYC).", "pydefect, finite-size charge corrections, 10 runs: 2 s each on 4 vCPUs, summing to 20 s.", "Its runs, timed or not, include those on the perfect crystal, and any on an element, but not those behind its hull of competing phases."]}}